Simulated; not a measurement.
{"formula": "Y4Rh3Au", "space_group": "P4/mmm", "property": "optical response and colour of a metal", "method": {"name": "r²SCAN", "program": "dft", "known_error": "In our tests on 21 metals, its reflectance near 633 nm missed the measured one by 4 percentage points in the median, but by 19 to 28 in copper, TiN and AuAl₂, and in an earlier test by 38 in VN."}, "notes": ["The spectrum is that of independent particles, without local fields or spin–orbit coupling. The free electrons' damping isn't calculated, but taken as 0.1 eV. The transitions between bands are smeared by 0.1 eV, and their lifetimes, which would smooth peaks and dips, are left out.", "A reflectance is a flat surface's at normal incidence, and the colour is that of its mirror reflection in daylight. They and ε are means over polarisations. The film is free-standing and has that mean ε, and the sunlight is AM1.5G. The sphere is far smaller than the wavelength, and a value for a range is a mean over photon energy.", "The lowest plasmon is taken as the first energy at which ε₁ rises through zero with an ε₂ under 2, or under 5 if that zero is sharp. The strongest peak of energy loss can lie far higher. Over 8 eV ε₁ often grazes zero, so the plasmon can be many eV wide, and another zero could have counted. Its energy hasn't been tested against measurement."], "caution": "The crystal's structure or ground state is in some doubt; see the notes after the results.", "structure": {"cell": {"a": 4.901, "c": 6.901}, "sites": [["Y", "4i", 0, 0.5, 0.2442], ["Rh", "1a", 0, 0, 0], ["Rh", "1b", 0, 0, 0.5], ["Rh", "1c", 0.5, 0.5, 0], ["Au", "1d", 0.5, 0.5, 0.5]], "relaxed_in": "r²SCAN", "starting_structure": "a calculated one from the Alexandria database"}, "values": {"unscreened_plasma_energy_of_free_electrons_eV": 5.33, "least_unscreened_plasma_energy_over_polarisations_eV": 5.12, "polarisation_of_plasmon_and_onset": "none, as they are those of the mean ε", "lowest_plasmon_eV": 11.32, "interband_onset_eV": null, "reflectance_percent": {"450 nm": 37, "550 nm": 43, "633 nm": 52, "650 nm": 55}, "permittivity_at_633_nm": {"ε1": -4.1, "ε2": 9.1}, "interband_ε2": {"0.5 eV": 70, "0.75 eV": 33, "1 eV": 20, "1.25 eV": 16, "1.5 eV": 13, "2 eV": 8.6, "3 eV": 9.1, "5 eV": 8.2}, "plasmonic_quality_−ε1/ε2_at_633_nm": 0.45, "colour_CIELAB": {"L*": 72, "a*": 4, "b*": 8, "C*": 9}, "sunlight_absorbed_by_an_opaque_piece_percent": 39, "daylight_through_a_10_nm_film_percent": 43, "width_of_hyperbolic_range_eV": 0.0, "absorption_of_a_small_sphere_in_water_um2_per_um3": {"400 to 700 nm": 25, "700 to 1350 nm": 6.7}, "mean_interband_ε2_from_800_to_2500_nm": 26}, "ground_state": {"method": "r²SCAN", "program": "dft", "energy_above_hull_meV_per_atom": 33, "magnetic_order": "none"}, "notes_on_the_results": {"notes": ["The free electrons' plasma energy is 5.33 eV (5.4 across c and 5.1 along c). The mean ε₁ first rises through zero at 2.49 eV, but with an ε₂ of 8.7 that is too damped to count as a plasmon. The lowest zero that is sharp, or has little loss, is the plasmon at 11.32 eV.", "Up to 8 eV, the mean ε₂ of the transitions between bands has local peaks of 10 at 4.3 eV and 10 at 5.4 eV. It is already over 1 at 0.3 eV, the lowest energy that is looked at, so no onset is given. A clear window, in which it stays under 1 just above the plasmon, is looked for only where the plasmon lies under 5 eV.", "The absorption of a small sphere of it in water has no strong, clear peak between 0.5 and 5 eV. The sphere's plasmon needs ε₁ near −3.5 and a small ε₂.", "From 2.41 eV to 2.58 eV, ε₁ is negative for one polarisation and positive for another, and that is the widest of several such stretches. But to count as hyperbolic it has to be larger in size than ε₂ in both, and no such range is 0.05 eV wide. Within that stretch it comes nearest at 2.53 eV, where ε is 0.50 + 9.0i across c and −0.43 + 7.9i along c.", "The remaining notes are on the crystal's structure and ground state.", "Another structure of this formula, one built by analogy with a form of Y₄Ag₃Au, in space group P4/mmm too but with its atoms arranged differently, lies 20 meV per atom below the crystal."]}, "run_times": {"this_property": ["r²SCAN single point with independent-particle optics (8 atoms, 392 k-points, 196-point k-mesh for the optics, 142 bands, k·p interpolation between the k-points): 73 s on 4 vCPUs (Intel Xeon)."]}}